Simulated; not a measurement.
{"formula": "CrSnO4", "space_group": "C2/m", "property": "lattice thermal conductivity", "of": {"temperature_K": 300}, "method": {"name": "the phonons' Boltzmann equation with three-phonon, four-phonon and isotope scattering but none by spins, and wave-like tunnelling between branches, on forces from r²SCAN+U", "program": "The DFT code, phono3py 4.13 and FourPhonon 1.3, with our own scripts for the force constants", "known_error": "In our test of r²SCAN near 300 K on 44 crystals that are bonded in three dimensions, it lay typically 13% above single crystals' measured values and 50% above polycrystals', and one in ten was off by a factor of 2. None of those was a metal or a magnet, or held hydrogen."}, "notes": ["The conductivity is a mean over directions, for the perfect lattice as it is at 0 K, whether or not that survives to this temperature.", "The forces are those of the ferromagnetic state that was calculated, at 0 K. Heat that the spins carry is left out, and so is their scattering of phonons. That scattering would lower the lattice's part, above all where the spins are disordered. In our test at 300 K, MnF₂, MnO and MnTe, and NiO and Fe₂O₃ with a U, came out at 0.7 to 1.4 times their measured conductivities, but Cr₂O₃ at 3.4 times.", "The strongest bonds set the cubic forces' share, which says little of a loosely held atom.", "The carriers' medians are weighted by the heat that each mode carries, and that of the free path needn't be the product of the other two. These medians follow whichever modes still carry the heat, so more scattering can raise them.", "Branches are counted from the lowest at each wavevector.", "The phonons' mesh has 2,142 wavevectors, and a listed mode's share of the heat is that of all its equivalent wavevectors together. The modes nearest Γ also stand for the longer waves that the mesh misses, so their shares, and those of the lowest frequencies, depend on the mesh.", "Tunnelling between branches is in the conductivity, and is left out of the shares of the heat and of the medians.", "The grains' walls are taken to scatter every phonon. The values by axis within one grain include tunnelling.", "The crystal is taken as perfectly ordered, and any mixing of its elements on one kind of site, as in a solid solution, would usually lower the conductivity, and greatly if their masses differ widely.", "An element's sites are numbered in the order in which the structure lists them.", "The heat capacity and the diffusivity too are the vibrations' alone.", "Wavevectors q are in the reciprocal axes of the conventional cell.", "The values leave out spin–orbit coupling.", "The remaining notes are on the crystal's structure and ground state.", "r²SCAN+U can choose the wrong magnetic order, or give one to a crystal that really has none.", "With a U, an order of the d orbitals can distort a crystal far more than it really does."], "caution": "Some of these results are doubtful; see the notes after them.", "structure": {"cell": {"a": 6.552, "b": 6.492, "c": 3.063, "beta": 91.56}, "sites": [["Cr", "2a", 0, 0, 0], ["Sn", "2d", 0, 0.5, 0.5], ["O", "4g", 0, 0.2942, 0], ["O", "4i", 0.1825, 0, 0.4882]], "relaxed_in": "r²SCAN+U (U = 1 eV on Cr)", "starting_structure": "a calculated one, made by putting other elements into a structure from the Materials Project or the Crystallography Open Database and relaxing it with the learned potential PET-OMat"}, "values": {"conductivity_W_per_m_K": 28, "conductivity_by_axis_W_per_m_K": {"a": 20, "b": 27, "c": 38}, "isotopically_pure_conductivity_W_per_m_K": 29, "conductivity_in_100_nm_grains_W_per_m_K": 16, "conductivity_by_axis_within_one_100_nm_grain_W_per_m_K": {"a": 11, "b": 15, "c": 22}, "frequency_below_which_heat_is_carried_in_100_nm_grains_cm-1": {"50%": 143, "90%": 316}, "percent_of_heat_by_the_lowest_three_branches_in_100_nm_grains": 65, "lattice_thermal_diffusivity_mm2_per_s": 10, "isochoric_heat_capacity_MJ_per_m3_K": 2.79, "heat_carriers": {"median_free_path_nm": 53, "median_speed_km_per_s": 4.1, "median_lifetime_ps": 11, "percent_of_heat_capacity_that_carries_half_the_heat": 1.9}, "frequency_below_which_heat_is_carried_cm-1": {"50%": 108, "90%": 263}, "percent_of_heat_by_frequency_cm-1": {"0 to 50": 15, "50 to 100": 32, "100 to 150": 22, "150 to 200": 10, "200 to 250": 8, "250 to 300": 5, "300 to 350": 3, "over 350": 4}, "percent_of_heat_by_branch": {"1": 28, "2": 25, "3": 24, "4": 7, "5": 4, "6": 3, "7 to 18": 8}, "modes_that_carry_the_most_heat": [{"branch": 3, "at": "q = (0, 0, 1/17)", "equivalent_wavevectors": 2, "frequency_cm-1": 56, "speed_km_per_s": 8.7, "lifetime_ps": 75, "percent_of_heat": 2.2}, {"branch": 3, "at": "q = (0, 1/9, 1/17)", "equivalent_wavevectors": 4, "frequency_cm-1": 75, "speed_km_per_s": 8.5, "lifetime_ps": 36, "percent_of_heat": 1.6}, {"branch": 2, "at": "q = (0, 0, 1/17)", "equivalent_wavevectors": 2, "frequency_cm-1": 32, "speed_km_per_s": 4.9, "lifetime_ps": 170, "percent_of_heat": 1.6}, {"branch": 1, "at": "q = (0, 0, 1/17)", "equivalent_wavevectors": 2, "frequency_cm-1": 25, "speed_km_per_s": 4.0, "lifetime_ps": 260, "percent_of_heat": 1.5}, {"branch": 1, "at": "q = (0, 1/9, 1/17)", "equivalent_wavevectors": 4, "frequency_cm-1": 29, "speed_km_per_s": 3.7, "lifetime_ps": 170, "percent_of_heat": 1.4}, {"branch": 2, "at": "q = (0, 1/9, 0)", "equivalent_wavevectors": 2, "frequency_cm-1": 27, "speed_km_per_s": 4.7, "lifetime_ps": 190, "percent_of_heat": 1.4}, {"branch": 2, "at": "q = (1/7, 1/9, 0)", "equivalent_wavevectors": 4, "frequency_cm-1": 52, "speed_km_per_s": 7.4, "lifetime_ps": 34, "percent_of_heat": 1.3}, {"branch": 1, "at": "q = (1/7, 1/9, 0)", "equivalent_wavevectors": 4, "frequency_cm-1": 38, "speed_km_per_s": 4.2, "lifetime_ps": 89, "percent_of_heat": 1.1}], "heat_capacity_weighted_anharmonic_linewidth_percent_of_frequency": 1.2, "cubic_forces_at_classical_thermal_displacements_percent_of_harmonic": 13, "four_phonon_percent_of_heat_carrying_phonons_scattering": 3, "tunnelling_percent_of_conductivity": 1}, "ground_state": {"method": "r²SCAN+U", "program": "dft", "energy_above_hull_meV_per_atom": 80, "magnetic_order": "ferromagnetic"}, "notes_on_the_results": {"notes": ["The force constants were fitted to the forces in 244 randomly displaced supercells, without the long-range forces of Born charges, which couldn't be calculated.", "The conductivity would be 3% higher without four-phonon scattering, and unchanged in the relaxation-time approximation.", "Our own correction for the longest sound waves, which phono3py's mesh samples poorly, gives 9% of the conductivity.", "By the fitted force constants, the lowest optical mode at Γ is 128 cm⁻¹, with 100% of its kinetic energy on O (58% on O1 and 42% on O2); and the lowest mode of the waves that double the cell, at the zone-boundary point q = (1, 0, 0), is 90 cm⁻¹, moving the atoms mostly along a, with 68% of its kinetic energy on Sn and 22% on Cr. A mode can be low because its atoms are heavy, so these shares needn't show which atom is held most loosely.", "A separate calculation of its harmonic spectrum, by frozen waves, found no imaginary mode at its own wavevectors.", "The remaining notes are on the crystal's structure and ground state.", "The crystal's relaxation began in space group Cmmm with 6 atoms in the primitive cell, and didn't keep that symmetry.", "Another structure of this formula, one from Alexandria in space group P2_1/c, lies 11 meV per atom below the crystal.", "In our tests on oxides of tetravalent or pentavalent Cr, so narrow a gap in r²SCAN with a U was typically a quarter of HSE06's. So it may be several times too narrow, though the only one that we could set against measurement was too wide."]}, "run_times": {"this_property": ["Drawing of randomly displaced supercells: 2 s on 4 vCPUs (AMD EPYC).", "r²SCAN+U single point, 248 runs (spin-polarised): from 15 s (18 atoms, 100 k-points) to 4.6 min (30 atoms, 64 k-points) on 16 vCPUs (AMD EPYC), summing to 2.4 h.", "PBEsol+U single point, 11 runs (6 atoms, spin-polarised): from 6 s (72 k-points, light settings) to 20 s (576 k-points) on 4 vCPUs (AMD EPYC), summing to 1.7 min.", "PBEsol+U search for the lowest filling of the orbitals, 2 runs (6 atoms, 45 k-points, spin-polarised, light settings): 4 to 6 s each on 4 vCPUs (AMD EPYC).", "PBEsol+U relaxation (6 atoms, 300 k-points, spin-polarised, 8 steps): 28 s on 4 vCPUs (AMD EPYC).", "PBEsol+U relaxation (6 atoms, 576 k-points, spin-polarised, 6 steps): 14 s on 16 vCPUs (AMD EPYC).", "PBEsol+U single point with band energies (6 atoms, 576 k-points, bands at 495 k-points, spin-polarised): 13 s on 16 vCPUs (AMD EPYC).", "PBEsol+U single point with band energies, 2 runs (6 atoms, 576 k-points, spin-polarised): 16 s (bands at 27 k-points) and 16 s (bands at 15 k-points) on 4 vCPUs (AMD EPYC).", "phono3py and FourPhonon, phonon Boltzmann transport with three-phonon scattering and randomly sampled four-phonon processes, after a fit of force constants to given forces (6 atoms, 2,142 three-phonon q-points): 5.4 min on 16 vCPUs (Intel Xeon).", "Together these used 41 vCPU-hours."]}}